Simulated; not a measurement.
{"material": "amorphous Al₄₄Nb₂₉Hf₂₇ oxide", "family": "amorphous high-κ oxides", "design": {"base": "Al", "second": "Hf", "second_percent": 27, "third": "Nb", "third_percent": 29, "fourth": null, "fourth_percent": 0, "nitrogen": 0}, "nominal_atomic_percent": {"Al": 15.04, "Hf": 9.23, "Nb": 9.91, "O": 65.81}, "method": "One cell of this glass, which learned potentials quenched from the melt and DFT then relaxed. One cell's values scatter about the glass's. Springs kept the hot anions from pairing. So fast a quench leaves more disorder than a real glass has, and the composition may really crystallise or unmix. VASP then calculated the cells in r²SCAN+rVV10 at one k-point, without spin. A cell counts as relaxed if no force is over 0.15 eV/Å. A learned potential proposes how the ions follow a strain or a field, and directions in which it slides are pinned. That can leave one cell's modulus a fifth too high. The moduli are Voigt's averages, an upper bound. Neighbours are counted within 1.32 times the cation's usual distance to its three nearest anions, and their means are over the cations. The mean bond length averages each kind of bond's median. The formation energy is from the elements' crystals and molecules, whose runs had their own cutoff and k-meshes, with no correction. The electrons' responses are plain r²SCAN's. The spectrum is of independent electrons on a finer mesh, with the empty bands raised by HSE06's shift. Tauc's line is fitted where α is 30,000 to 200,000 per cm, and no gap is given where it ends well below the cells' lowest transitions. The index is at 633 nm, from ε∞ in a finite field, with that spectrum's dispersion.", "check_against_measurements": {"summary": "Against measurements on dense films and bulk glasses of oxides and oxynitrides, this method's mean error, and its root-mean-square error in a change, were: density 1% low and 5% (45 cases); Young's modulus 18% low and 21% (29 cases); index 1% high and 3% (34 cases); dielectric constant κ 3% low and 37% (76 cases); Tauc gap 13% low and 23% (31 cases, and 1 with no value). Over amorphous materials of all sorts, they were 1% high and 2% for 50 bond lengths, and 1% high and 13% for 53 coordination numbers. No formation energy or thermal conductivity was compared.", "properties": {"density": {"bar": "met", "least_change_taken_as_resolved": "12%"}, "Young's modulus": {"bar": "missed, with an error in a change of 21% (23% among films), against a bar of 11% and 64% for predicting no change", "least_change_taken_as_resolved": "26%"}, "refractive index": {"bar": "missed, with an error in a change of 4.1% among films, against a bar of 3.5% and 19% for predicting no change", "least_change_taken_as_resolved": "7%"}, "dielectric constant κ": {"bar": "missed, with an error in a change of 37% (45% among films), against a bar of 15% and 90% for predicting no change", "least_change_taken_as_resolved": "57%"}, "Tauc gap": {"bar": "missed, with an error in a change of 23%, against a bar of 9% and 39% for predicting no change", "least_change_taken_as_resolved": "26%"}, "mean bond length": {"bar": "missed, with an error in a change of 2.7% among films, against a bar of 2% and 22% for predicting no change", "least_change_taken_as_resolved": "4%"}, "mean coordination number": {"bar": "missed, with an error in a change of 13% (15% among films), against a bar of 10% and 69% for predicting no change", "least_change_taken_as_resolved": "17%"}}}, "atoms_in_the_cell": {"Al": 14, "Hf": 9, "Nb": 10, "O": 64}, "density_g_per_cm3": 5.774, "youngs_modulus_gpa": 146.019, "mean_coordination": 5.606, "mean_bond_length_angstrom": 1.959, "formation_energy_ev_per_atom": -3.223, "bulk_modulus_gpa": 115.587, "shear_modulus_gpa": 56.62, "failures": [], "structure_from_the_learned_potential": {"cubic_cell_side_angstrom": 10.449, "positions_angstrom": {"Al": [[8.125, 6.924, 1.828], [0.379, 3.57, 6.246], [1.579, 3.005, 0.266], [7.138, 7.825, 4.835], [7.992, 9.59, 10.013], [1.995, 8.464, 8.714], [0.42, 5.896, 1.683], [8.501, 6.224, 6.845], [2.448, 6.048, 6.342], [5.93, 8.169, 7.78], [9.71, 7.458, 9.6], [9.338, 3.73, 0.911], [3.134, 7.344, 1.643], [3.828, 7.893, 4.565]], "Hf": [[7.535, 2.999, 6.927], [1.964, 4.263, 3.362], [0.032, 7.377, 4.346], [3.545, 2.819, 6.011], [5.366, 0.51, 8.257], [1.78, 0.857, 7.814], [0.329, 9.46, 1.265], [0.299, 4.804, 8.721], [5.472, 5.522, 6.551]], "Nb": [[8.924, 4.12, 3.925], [1.732, 0.197, 4.176], [4.357, 2.059, 2.781], [3.173, 0.363, 0.497], [9.604, 9.552, 6.756], [3.713, 5.594, 9.229], [8.231, 0.78, 2.034], [6.179, 0.065, 5.095], [6.112, 2.888, 10.393], [5.638, 5.49, 2.958]], "O": [[5.522, 3.524, 6.085], [2.581, 8.999, 1.129], [3.792, 6.843, 0.109], [5.229, 6.641, 8.355], [7.053, 0.217, 0.711], [3.729, 4.74, 7.396], [8.515, 7.983, 0.407], [0.288, 3.251, 4.526], [9.061, 5.354, 1.768], [2.333, 0.898, 5.811], [0.864, 5.233, 6.765], [0.214, 7.682, 2.243], [9.291, 6.253, 8.398], [7.93, 9.493, 5.582], [7.101, 4.348, 3.22], [9.334, 9.966, 2.7], [1.653, 2.822, 7.186], [3.06, 2.346, 1.232], [8.238, 2.814, 5.057], [8.949, 2.56, 2.222], [1.736, 1.332, 9.909], [3.0, 9.389, 4.059], [4.759, 1.107, 10.145], [0.24, 5.481, 3.585], [4.197, 4.191, 2.868], [10.322, 3.259, 9.95], [6.681, 2.118, 8.719], [1.393, 0.453, 2.244], [2.651, 2.326, 3.841], [0.321, 9.573, 4.808], [7.716, 3.699, 0.118], [5.942, 2.474, 1.805], [9.641, 7.595, 6.168], [6.448, 6.41, 1.586], [0.187, 6.058, 10.359], [4.26, 0.331, 2.138], [6.488, 9.302, 9.023], [5.622, 8.764, 4.487], [4.807, 1.446, 4.652], [2.374, 6.822, 8.19], [9.413, 0.123, 0.258], [9.467, 3.574, 7.391], [6.661, 1.066, 6.637], [4.061, 6.939, 6.014], [1.144, 9.339, 7.425], [7.252, 4.932, 7.346], [7.042, 0.616, 3.544], [4.211, 7.094, 3.018], [3.819, 1.622, 7.648], [0.68, 8.502, 9.896], [2.209, 4.375, 9.663], [0.748, 3.843, 1.666], [6.106, 6.195, 4.641], [2.776, 4.585, 5.171], [4.961, 4.262, 10.0], [8.969, 9.001, 8.467], [8.768, 5.415, 5.236], [2.166, 5.921, 2.025], [1.901, 7.193, 4.965], [8.283, 7.49, 3.519], [10.132, 0.838, 7.061], [5.146, 9.494, 6.863], [3.134, 9.832, 9.058], [7.024, 7.319, 6.617]]}}, "structure_relaxed_by_dft": {"cubic_cell_side_angstrom": 10.423, "positions_angstrom": {"Al": [[8.107, 6.905, 1.819], [0.366, 3.552, 6.226], [1.583, 2.985, 0.273], [7.109, 7.793, 4.815], [7.967, 9.576, 9.971], [1.989, 8.425, 8.694], [0.424, 5.88, 1.686], [8.475, 6.2, 6.833], [2.448, 6.032, 6.334], [5.89, 8.143, 7.746], [9.689, 7.429, 9.577], [9.34, 3.725, 0.898], [3.117, 7.333, 1.64], [3.772, 7.877, 4.563]], "Hf": [[7.516, 2.99, 6.906], [1.966, 4.241, 3.354], [0.027, 7.36, 4.338], [3.526, 2.812, 6.017], [5.37, 0.518, 8.23], [1.775, 0.856, 7.81], [0.318, 9.449, 1.265], [0.34, 4.794, 8.684], [5.46, 5.503, 6.525]], "Nb": [[8.895, 4.098, 3.901], [1.711, 0.232, 4.165], [4.368, 2.053, 2.792], [3.182, 0.361, 0.491], [9.587, 9.53, 6.73], [3.725, 5.564, 9.227], [8.188, 0.798, 2.012], [6.16, 0.046, 5.081], [6.125, 2.868, 10.372], [5.606, 5.489, 2.935]], "O": [[5.513, 3.499, 6.092], [2.566, 8.986, 1.144], [3.763, 6.854, 0.1], [5.216, 6.612, 8.34], [7.028, 0.291, 0.64], [3.711, 4.725, 7.384], [8.5, 7.978, 0.412], [0.297, 3.221, 4.515], [9.04, 5.34, 1.768], [2.312, 0.915, 5.811], [0.852, 5.222, 6.71], [0.213, 7.662, 2.239], [9.285, 6.228, 8.374], [7.898, 9.46, 5.543], [7.074, 4.351, 3.211], [9.309, 9.965, 2.69], [1.638, 2.831, 7.197], [3.05, 2.334, 1.247], [8.213, 2.781, 5.023], [8.94, 2.563, 2.219], [1.727, 1.32, 9.892], [2.987, 9.401, 4.064], [4.748, 1.128, 10.111], [0.242, 5.46, 3.583], [4.185, 4.161, 2.849], [10.313, 3.245, 9.907], [6.691, 2.115, 8.69], [1.396, 0.469, 2.236], [2.647, 2.313, 3.841], [0.319, 9.535, 4.8], [7.718, 3.689, 0.123], [5.955, 2.456, 1.807], [9.601, 7.563, 6.155], [6.428, 6.405, 1.567], [0.195, 6.032, 10.341], [4.277, 0.329, 2.121], [6.458, 9.271, 8.989], [5.596, 8.731, 4.462], [4.794, 1.458, 4.655], [2.33, 6.774, 8.17], [9.386, 0.138, 0.252], [9.439, 3.567, 7.373], [6.658, 1.052, 6.62], [4.055, 6.941, 6.022], [1.14, 9.311, 7.407], [7.229, 4.921, 7.343], [6.989, 0.593, 3.499], [4.194, 7.079, 3.018], [3.801, 1.609, 7.647], [0.68, 8.478, 9.875], [2.23, 4.348, 9.661], [0.74, 3.831, 1.662], [6.091, 6.174, 4.625], [2.796, 4.588, 5.152], [4.963, 4.253, 10.001], [8.948, 8.971, 8.444], [8.729, 5.379, 5.231], [2.168, 5.903, 2.027], [1.916, 7.186, 4.939], [8.269, 7.465, 3.51], [10.085, 0.848, 7.051], [5.121, 9.478, 6.828], [3.125, 9.795, 9.04], [6.993, 7.297, 6.596]]}}, "run_times": ["melt and quench on the learned potential PET-MAD-S 1.6 (with VASP's single points, to correct its pressure), 6 runs (97 to 103 atoms): 3,632 to 4,290 s each on 4 vCPUs (Intel Xeon).", "r²SCAN+rVV10 relaxation in VASP, 6 runs (97 to 103 atoms): 368 to 668 s each on 16 vCPUs (AMD EPYC, Intel Xeon).", "r²SCAN response to a field in VASP, 4 runs (97 to 103 atoms): 1,096 to 1,608 s each on 16 vCPUs (AMD EPYC, Intel Xeon).", "r²SCAN+rVV10 force constants in VASP, 4 runs (97 to 103 atoms): 484 to 662 s each on 16 vCPUs (Intel Xeon).", "r²SCAN+rVV10 elastic constants in VASP, 6 runs (97 to 103 atoms): 621 to 1,535 s each on 16 vCPUs (AMD EPYC, Intel Xeon).", "HSE06 levels in VASP, 4 runs (97 to 103 atoms): 145 to 251 s each on 16 vCPUs (AMD EPYC, Intel Xeon).", "r²SCAN optical spectrum in VASP, 4 runs (97 to 103 atoms): 485 to 866 s each on 16 vCPUs (AMD EPYC, Intel Xeon)."]}